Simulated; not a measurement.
{"film": "amorphous InGaZnO₄", "defect": "an oxygen vacancy", "series": "Oxygen vacancies in amorphous InGaZnO₄, from site to site", "method": "Plane-wave PAW DFT in our DFT code, at the one k-point (¼, ¼, ¼) and at the film's own fixed lattice. r²SCAN found the structures, with the middle of a smooth cutoff at 330 eV in the searches and then at 540 eV. HSE06, DD-PBE0 and HISS are single points at those structures, at 510 eV. DD-PBE0 has 1/ε∞ = 0.276 of exact exchange, by the film's calculated ε∞, and HISS is a double range-separated hybrid. An even number of electrons was relaxed without spin, and then tested for a lower magnetic state in r²SCAN, but in the hybrids only at saddles with a narrow gap. \"HSE06, relaxed\" is no single point, but has each structure converged again in HSE06. At each charge DFT relaxed starting structures about the site, and for a full shell that stayed there a learned potential proposed more. The lowest form at the site was taken, which needn't be the lowest in the cell. Where hops were searched, it then settled, step by step, into any lower minimum that it reaches with its electrons kept, either over less than 0.2 eV or, if that minimum is no hop away, by a way no higher than its lowest hop. Values are for the settled form unless they say otherwise. A vacancy lies at that O site of the perfect film which is left over when all O are matched to those by the least movement, so it can move while trapped electrons stay on some of the same metals. An ionised one often settles at another site, and its main level then includes that move. Annealing, which wasn't done, would let an ionised one find lower sites and the glass close up further about it, and so raise its levels. A formation energy has the Fermi level at the conduction edge, counts O from ½O₂ and H from ½H₂ at rest, and has Kumagai and Oba's correction for a charge's images. A level (q/q′) is the Fermi level at which those charges tie. Levels are counted from the same method's conduction edge in the perfect cell, with its atoms at rest, so a negative one is in the gap and a positive one in the band. That edge is at Γ, from a 2×2×2 mesh. Electrons that spread over more than a quarter of the atoms are the band's, and give no value. Atoms' shares and charges, lengths and harmonic wavenumbers are r²SCAN's. A free energy adds the ideal gas and three modes for each atom that comes or goes, and no other change in the film's vibrations or edges. To see whether the glass itself had relaxed, each full shell's form was undone, with any missing O put back in the best of up to 25 holes. A form one hop away wasn't, and may include such a gain. It's the end of one of the lowest few hops, and others may end lower. In, Ga and Zn count as bonded to O within 2.65, 2.35 and 2.5 Å, and to H within 2.45, 2.2 and 2.25. A bond to O is broken or made if it passes that by 0.15 Å on both sides. Coordinates are in Å from the O, the vacant site, the H or the middle of two H.", "film's_making": "The film is modelled by 8 cubic, periodic and stoichiometric cells of 168 atoms, with no surface and no hydrogen of their own. A learned potential cooled each from a melt, at 10 K/ps from 1,900 to 700 K, at no pressure. r²SCAN relaxed the cells to zero pressure, though a cube keeps a shear stress of about 1 GPa, and aged them: it put a vacancy (neutral, and +2) or a proton at each O, or a hydride beside each metal atom, relaxed, undid that and relaxed again, and kept any form that was over 0.04 eV lower with no O–O or metal–metal bond. A wider search can still find lower ones. A sputtered or ALD film isn't made so, and its structure may differ.", "known_errors": "At 34 sites r²SCAN's search was repeated with twice the effort and another seed. Of their 60 forms, 49 kept their energy within 0.05 eV. Seven came out lower, by up to 0.4 eV (about 30% of r²SCAN's gap), and four higher, by up to 0.75. Forms in five compositions were relaxed again in cells eight times as large, in r²SCAN at the lower cutoff and with no new search. Some bare vacancies then gave their electrons to the band, and fell by 0.4 to 1.5 eV (30% of r²SCAN's gap or more), so the small cell can hold forms that a film wouldn't. They were all three neutral ones whose filled level lay within 0.3 eV of the conduction edge, three of 13 from there to 0.7, and seven of nine at +1 within 0.6, but none of 13 deeper forms. With electrons kept at the defect, 39 levels moved by 0.05 eV (root mean square; 4% of that gap), and 81 formation energies by 0.06, but 20 others, in which more than five atoms move over 0.5 Å, by 0.18 (15%). At the same structures, 16 r²SCAN levels differed in VASP by 0.04 eV, and 40 formation energies by 0.07 (root mean squares; 3 and 5% of the gap). From each method's conduction edge, 29 levels lay on average 0.57 eV higher in r²SCAN than in the RPA with G₀W₀'s edge, and 0.40 higher in HSE06 (19 and 14% of G₀W₀'s gap). DD-PBE0's and HISS's differed from the RPA's by 2 and 5% of it (root mean squares), though their gaps are 17% wider. Where the ionised vacancy barely stays at its site, how far it settles depends on the search. ", "lab_check": "We found no measured thermodynamic level or formation energy of this defect in an amorphous film, so those and their trends with composition are unchecked. In crystalline ZnO, each method makes the vacancy deep, with no stable +1 charge, as is observed. Its filled level's depth there was 32% (1.0 eV) less than its absorption peak's energy in HSE06, which misses our bar of 0.8 eV, and 9 to 11% less in DD-PBE0 and HISS. With no bar set, 53 neutral vacancies' filled levels in amorphous InGaZnO₄ were compared with the mean optical depths of states in two sorts of transistor, which were put down to vacancies only by comparison with DFT. On average HSE06's were 17 and 31% too shallow, DD-PBE0's 36 and 13% too deep, and HISS's within 15%. HSE06's gap of amorphous InGaZnO₄ is 21% under measured ones, and DD-PBE0's and HISS's are 8 to 9% over.", "cell": {"atoms": "In24 Ga24 Zn24 O96", "side_Å": 12.85, "film's_density_g/cm³": 5.84}, "site": "cell 7, site 145 (In2Ga2), an O that was chosen at random, apart from its cell's others, but its defect then led to a lower form of the cell, in which it needn't be a typical one", "that_O_in_the_perfect_film": {"its_metals_(and_how_many_O_each_has)": "Ga at 1.90 Å (5 O), Ga at 2.01 Å (6 O), In at 2.13 Å (6 O), In at 2.46 Å (5 O)", "Bader_charge_e": -1.34, "electron's_potential_energy_over_the_mean_at_O_eV": 0.04, "atoms_within_3.5_Å_xyz": "O 0.00 0.00 0.00; Ga -0.30 -0.79 -1.70; Ga 1.30 0.96 1.18; In -0.28 -1.78 1.13; In -2.43 0.38 0.10; O -0.84 -2.43 -0.81; O -1.99 -0.67 1.85; O -0.12 1.93 2.07; O 0.85 -0.50 2.65; O -0.01 0.74 -2.79; O 2.85 -0.15 0.45; O -2.20 -0.35 -1.86; O 1.85 2.24 -0.18; Zn 1.07 2.01 -1.87; O 1.33 -1.56 -2.39; O -2.05 2.42 -0.14; Zn 2.75 -1.52 -1.05; Zn -0.81 0.57 3.34"}, "cell's_gap_eV": {"r²SCAN": 1.24, "HSE06": 2.34, "DD-PBE0": 3.29, "HISS": 3.24, "HSE06, relaxed": 2.42}, "calculated_static_permittivity_in_the_correction": 13.1, "charges": [{"charge": "+2", "starting_structures": "28, of which 4 went to another place or bonding", "film's_change": {"furthest_move": "Ga by 0.92 Å", "move_over_0.5_Å": "1 Ga and 1 O", "bonds_broken": "1 Ga–O", "bonds_made": "1 Ga–O"}, "atoms_within_3.5_Å_xyz": "Ga -0.42 -0.93 -1.97; In -0.45 -1.89 1.27; Ga 1.56 1.04 1.39; O -1.83 -0.46 1.65; O -0.89 -2.28 -0.75; O 0.05 0.73 -2.57; In -2.66 0.29 -0.02; O 0.90 -0.48 2.54; O -0.01 1.92 1.95; O 2.79 -0.17 0.43; O 1.93 2.23 -0.12; Zn 1.11 2.09 -1.81; O -2.25 -0.37 -2.00; O -2.10 2.32 -0.14; O 1.28 -1.61 -2.43; Zn 2.73 -1.53 -1.08; Zn -0.83 0.60 3.17", "formation_energy_eV": {"r²SCAN": 3.88, "HSE06": 4.09, "DD-PBE0": 4.95, "HISS": 5.17, "HSE06, relaxed": 4.15}, "of_which_the_images'_correction_in_r²SCAN_eV": 0.38, "a_lower_form_one_hop_away": {"hop": "the vacancy moves", "barrier_in_r²SCAN_eV": 0.45, "formation_energy_eV": {"r²SCAN": 2.69, "HSE06": 2.84, "DD-PBE0": 3.68, "HISS": 3.77, "HSE06, relaxed": 2.91}}}, {"charge": "+1", "starting_structures": "3, of which 1 gave electrons to the conduction band", "trapped_electrons": {"of_the_highest_filled_level": "In with 5 O has 18% (and gains 0.32 e), Ga with 4 O has 13% (and gains 0.24 e)", "closest_of_those_metals": "In–Ga at 2.98 Å, against 3.00 in the perfect film"}, "film's_change": {"furthest_move": "Ga by 0.32 Å"}, "trapped_electrons'_Kohn–Sham_level_eV": {"r²SCAN": -0.53, "HSE06": -1.03, "DD-PBE0": -1.87, "HISS": -1.52, "HSE06, relaxed": -1.13}, "formation_energy_eV": {"r²SCAN": 4.32, "HSE06": 4.33, "DD-PBE0": 4.79, "HISS": 5.12, "HSE06, relaxed": 4.37}, "of_which_the_images'_correction_in_r²SCAN_eV": 0.13}, {"charge": "0", "starting_structures": "35, of which 5 gave electrons to the conduction band", "trapped_electrons": {"of_the_highest_filled_level": "In with 4 O has 22% (and gains 0.78 e), Ga with 4 O has 11% (and gains 0.33 e)", "closest_of_those_metals": "In–Ga at 2.62 Å, against 3.00 in the perfect film"}, "film's_change": {"furthest_move": "In by 0.65 Å", "move_over_0.5_Å": "1 In", "bonds_broken": "1 In–O"}, "atoms_within_3.5_Å_xyz": "In 0.12 -1.34 0.83; Ga -0.34 -0.88 -1.71; Ga 1.57 1.10 1.38; In -2.58 0.22 0.11; O -1.78 -0.74 1.79; O -0.02 0.72 -2.66; O -0.03 1.92 2.03; O -0.85 -2.53 -0.87; O 1.04 -0.35 2.70; O 2.88 -0.09 0.45; Zn 1.10 2.01 -1.82; O -2.23 -0.40 -1.86; O 1.88 2.27 -0.12; O -2.10 2.27 -0.06; O 1.31 -1.57 -2.49; Zn 2.72 -1.48 -1.11; Zn -0.75 0.58 3.33", "trapped_electrons'_Kohn–Sham_level_eV": {"r²SCAN": -0.64, "HSE06": -1.21, "DD-PBE0": -2.05, "HISS": -1.7, "HSE06, relaxed": -1.29}, "formation_energy_eV": {"r²SCAN": 4.03, "HSE06": 3.75, "DD-PBE0": 3.81, "HISS": 4.18, "HSE06, relaxed": 3.74}, "a_lower_form_one_hop_away": {"hop": "the vacancy moves", "barrier_in_r²SCAN_eV": 1.01, "formation_energy_eV": {"r²SCAN": 3.63, "HSE06": 3.47, "DD-PBE0": 3.54, "HISS": 3.94, "HSE06, relaxed": 3.47}}}], "level_(+2/0)_from_the_conduction_edge_eV": {"r²SCAN": 0.08, "HSE06": -0.17, "DD-PBE0": -0.57, "HISS": -0.49, "HSE06, relaxed": -0.2}, "that_level_with_the_lower_forms_one_hop_away_eV": {"r²SCAN": 0.47, "HSE06": 0.32, "DD-PBE0": -0.07, "HISS": 0.08, "HSE06, relaxed": 0.28}, "stable_charge_at_the_conduction_edge,_before_any_hop": {"r²SCAN": "+2", "HSE06": "0", "DD-PBE0": "0", "HISS": "0", "HSE06, relaxed": "0"}, "those_methods_agree_on_it": false, "levels_with_every_charge_at_the_chosen_site_eV": {"(+2/+1)": {"r²SCAN": 0.44, "HSE06": 0.24, "DD-PBE0": -0.15, "HISS": -0.05, "HSE06, relaxed": 0.22}, "(+1/0)": {"r²SCAN": -0.29, "HSE06": -0.58, "DD-PBE0": -0.98, "HISS": -0.94, "HSE06, relaxed": -0.63}}, "correlation_energy_U_there,_the_second_electron's_level_less_the_first's_eV": {"r²SCAN": -0.73, "HSE06": -0.82, "DD-PBE0": -0.82, "HISS": -0.89, "HSE06, relaxed": -0.85}, "notes": ["Adding this defect and undoing it lowered the cell by 0.21 eV in r²SCAN, so the search began again from the lower cell, in which the chosen O may have moved, and all values are counted from that.", "At charge +2, the film doesn't go back once the defect is undone, but in r²SCAN stays 0.05 eV over where it began.", "At charge +1, in r²SCAN, the highest filled level lies over the conduction edge or within 0.6 eV of it, so in a larger cell the band may take its electrons.", "In HSE06, HISS and relaxed HSE06, the other charge is the stable one after that hop."], "note_on_the_runs": "A run of rough relaxations has up to four, with the time of all and the steps of the longest.", "run_times": ["rough r²SCAN relaxations of a search, in our DFT code, 101 runs (167 to 168 atoms): 43 to 802 s each on 8 vCPUs (AMD EPYC).", "relaxations with a learned potential, and not DFT, 6 runs (167 atoms): 5 to 9 s each on one shared H100.", "r²SCAN relaxation and single point, in our DFT code, 6 runs (167 to 168 atoms): 181 to 323 s each on 8 vCPUs (AMD EPYC).", "single points in HSE06, DD-PBE0, HISS, with the search for lower states, in our DFT code, 4 runs (167 to 168 atoms): 38 to 143 s each on one H200.", "HSE06 relaxation and single point, in our DFT code, 4 runs (167 to 168 atoms): 20 to 58 s each on one H200.", "the molecule O₂ in each method, in our DFT code (2 atoms): 231 s on 8 vCPUs (AMD EPYC).", "r²SCAN force constants by finite differences, in our DFT code (168 atoms): 201 s on 8 vCPUs (AMD EPYC).", "single points in r²SCAN, HSE06, DD-PBE0, HISS, with the search for lower states, in our DFT code (168 atoms): 126 s on one H200.", "single points in HSE06, with the search for lower states, in our DFT code (168 atoms): 42 s on one H200.", "r²SCAN relaxation and single point, in our DFT code (168 atoms): 13 s on one H200."]}